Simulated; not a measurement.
{"formula": "Ca2FePtO6", "space_group": "P2_1/c", "property": "surface energy and work function", "of": {"face": "(0 1 0)", "termination": "2 O, with Ca at 0.80 Å beneath it as cut"}, "method": {"name": "r²SCAN on a slab", "program": "dft", "known_error": "In our r²SCAN tests on four faces of Fe and Ni, work functions were 0.25 to 1.0 eV too low, and Fe's mean surface energy matched measurement; other magnets' are untested."}, "notes": ["The slab was started in the crystal's magnetic order, and no other was tried at the face.", "The surface stress is rough: in our test on one face of a metal, it went from 0.8 to 1.9 N/m with the mesh and the thickness.", "The moments are sizes, for each element's outermost atoms, however deep those lie. Each is within a sphere whose radius is about 0.4 of its atom's shortest bond, so a change in that bond at the face changes the value by that alone.", "The cut breaks 14.9 Ca–O (2.37 to 2.55 Å), 5.0 Fe–O (1.98 Å) and 5.0 Pt–O (2.01 Å) bonds per nm², for the two new faces together.", "The slab's atoms weren't shaken in DFT, so any distortion that orders the orbitals at the face may have been missed. In our tests with a U on six faces whose ions have a choice of orbitals, shaking lowered two surface energies, by 12 and 23%.", "The slab is bare and stoichiometric. A learned potential (PET-OMat) chose its cut and starting positions, from which r²SCAN relaxed it. A reconstruction may have been missed, and no other thickness was tried.", "The values leave out spin–orbit coupling.", "The remaining notes are on the crystal's structure and ground state.", "Without a U, r²SCAN can turn an insulating oxide or halide with moments into a metal.", "r²SCAN can give a metal moments that are too large, or that the real one lacks, and can choose the wrong order."], "caution": "Some of these results are doubtful; see the notes after them.", "values": {"surface_energy_J_per_m2": 1.21, "work_function_eV": 5.67, "tensile_surface_stress_averaged_over_directions_N_per_m": 0.1, "outer_atoms_move_out_from_slab_middle_A": {"O": {"least": -0.23, "greatest": -0.11}}, "moment_within_spheres_of_topmost_atoms_μB": {"Fe": 2.78}, "their_moment_within_spheres_in_the_crystal_μB": {"Fe": 3.36}}, "structure": {"cell": {"a": 5.381, "b": 5.543, "c": 9.175, "beta": 125.19}, "sites": [["Ca", "4e", 0.2652, 0.0583, 0.7509], ["Fe", "2a", 0, 0, 0], ["Pt", "2d", 0.5, 0, 0.5], ["O", "4e", 0.1502, 0.0271, 0.2438], ["O", "4e", 0.2438, 0.7055, 0.0473], ["O", "4e", 0.3449, 0.1996, 0.0454]], "relaxed_in": "r²SCAN", "starting_structure": "a calculated one from the Alexandria database", "slab": {"atoms": 80, "thickness_A": 11.1, "surface_cell": {"a": 9.17, "b": 9.28, "gamma": 71.3}}}, "ground_state": {"method": "r²SCAN", "program": "dft", "energy_above_hull_meV_per_atom": 47, "magnetic_order": "antiferromagnetic"}, "notes_on_the_results": {"notes": ["The slab has a gap of 0.11 eV, at whose middle the Fermi level is taken.", "In r²SCAN+U (U = 2.5 eV on Fe) the crystal is a metal. Here it's relaxed and cut without the U, which our slabs keep only for closed shells, or for magnets with a clear gap. The slab's d or f electrons may still have settled in other orbitals than the crystal's, which isn't checked directly."]}, "run_times": {"this_property": ["The learned potential PET-OMat, first guess at the structure, which DFT may not use (40 atoms): 10 s on 4 vCPUs (AMD EPYC).", "The learned potential PET-OMat, screening and relaxations of candidate slabs, 4 runs: from 1.7 min (at most 96 atoms, 1 face) to 3.5 min (at most 155 atoms, 2 faces) on 16 vCPUs (AMD EPYC), summing to 10 min.", "r²SCAN relaxation in a fixed cell, 3 runs (80 atoms, spin-polarised, cell with vacuum): from 4.8 min (21 k-points, 7 steps) to 7.8 min (28 k-points, 7 steps) on 16 vCPUs (AMD EPYC), summing to 18 min.", "r²SCAN single point, 6 runs (spin-polarised): from 2.6 min (40 atoms, 432 k-points) to 9.2 min (80 atoms, 60 k-points, cell with vacuum) on 16 vCPUs (AMD EPYC), summing to 27 min.", "r²SCAN single point with band energies (80 atoms, 36 k-points, bands at 14 k-points, spin-polarised, cell with vacuum): 8.7 min on 16 vCPUs (AMD EPYC).", "Together these used 17 vCPU-hours.", "These runs were for 3 cuts of its faces together."]}}